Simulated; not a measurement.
{"formula": "C18H6Ag2N14", "space_group": "P2_1/c", "property": "effective masses", "method": {"name": "r²SCAN+rVV10 without spin–orbit coupling or phonons, as the bare bands' conductivity masses, averaged over each edge's carriers at 300 K", "program": "The DFT code and BoltzTraP2 26.3.1"}, "notes": ["A carrier's mass is the harmonic mean over directions.", "The distance to the next band is the least at one k-point, among the states within 0.1 eV of the edge.", "A density-of-states mass gives the effective density of states at 300 K, and can lie under the conductivity mass where a band isn't parabolic.", "Values are capped at 50 mₑ. A heavier mass is only rough, and the interpolation's noise can make it far too light.", "Coordinates of k are in the reciprocal axes of the conventional cell."], "caution": "Some of these results are doubtful; see the notes after them.", "values": {"electron_mass_mₑ": 19, "electron_masses_by_direction_mₑ": {"along b": 6.4, "at 3° from the normal to the ab plane": "over 50", "at 3° from a": "over 50"}, "electron_mass_within_layers_mₑ": 13, "electron_density_of_states_mass_mₑ": 14, "effective_density_of_conduction_states_at_300_K_per_cm3": 1.3e+21, "conduction_bottom_at": "zone-boundary point k = (0.5, 0, 0)", "distance_to_the_next_conduction_band_eV": 0.0, "hole_mass_mₑ": 16, "hole_masses_by_direction_mₑ": {"at 4° from [101]": 10, "along b": 14, "at 22° from a": "over 50"}, "hole_mass_within_layers_mₑ": 12, "hole_density_of_states_mass_mₑ": 11, "effective_density_of_valence_states_at_300_K_per_cm3": 8.9e+20, "valence_top_at": "Γ", "distance_to_the_next_valence_band_eV": 0.0}, "structure": {"cell": {"a": 6.708, "b": 8.426, "c": 16.798, "beta": 94.7}, "sites": [["Ag", "4e", 0.2013, 0.1479, 0.4257], ["C", "4e", 0.0121, 0.1251, 0.147], ["C", "4e", 0.024, 0.5195, 0.6071], ["C", "4e", 0.0662, 0.7407, 0.8933], ["C", "4e", 0.0857, 0.1362, 0.227], ["C", "4e", 0.3159, 0.5158, 0.0966], ["C", "4e", 0.3716, 0.5222, 0.1777], ["C", "4e", 0.4415, 0.235, 0.5924], ["C", "4e", 0.4652, 0.1111, 0.712], ["C", "4e", 0.4758, 0.1225, 0.0434], ["N", "4e", 0.0351, 0.6407, 0.5743], ["N", "4e", 0.1292, 0.6291, 0.9273], ["N", "4e", 0.153, 0.1458, 0.2928], ["N", "4e", 0.3496, 0.1136, 0.5538], ["N", "4e", 0.4577, 0.1404, 0.9636], ["N", "4e", 0.482, 0.0147, 0.919], ["N", "4e", 0.5017, 0.2402, 0.6697], ["H", "4e", 0.241, 0.6136, 0.0645], ["H", "4e", 0.3444, 0.625, 0.2137], ["H", "4e", 0.4896, 0.6133, 0.7243]], "relaxed_in": "r²SCAN+rVV10", "starting_structure": "a measured one from the Crystallography Open Database"}, "ground_state": {"method": "r²SCAN+rVV10", "program": "dft", "energy_above_hull_meV_per_atom": 420, "magnetic_order": "none"}, "notes_on_the_results": {"notes": ["The conduction band comes within 0.02 eV of its bottom at Γ too.", "Electrons, whose edge lies at the zone-boundary point k = (0.5, 0, 0): 6.36 mₑ along b, 380 at 3° from the normal to the ab plane and 1300 at 3° from a, with a harmonic mean of 18.7. Within the layers the mass runs from 6.36 mₑ along b to 490 at 18° from [101], with a harmonic mean of 12.6, or 11.3 with the heavier counted as 50. Their band comes within 0.02 eV of that edge at Γ, where the gap counts as direct. Their density-of-states mass, with all bands and valleys, is 13.7 mₑ. At the edge's own wavevector, the next band lies 0.01 eV higher. Among the states within 0.1 eV of the edge, that vertical distance falls to zero.", "Holes, whose edge lies at Γ: 10.0 mₑ at 4° from [101], 13.7 along b and 57 at 22° from a, with a harmonic mean of 15.7. Within the layers the mass runs from 10.5 mₑ at 18° from [101] to 13.7 along b, with a harmonic mean of 11.9. Their density-of-states mass, with all bands and valleys, is 10.8 mₑ. At the edge's own wavevector, the next band lies 0.06 eV lower. Among the states within 0.1 eV of the edge, that vertical distance falls to zero.", "HSE06 puts the valence top at zone-boundary point k = (0.5, 0, 0), so the holes' masses may differ from these.", "The gap of these bands, 0.95 eV, is well under HSE06's with spin–orbit coupling, 1.89, so their edges may be other states than the real ones, or have other shapes.", "The remaining notes are on the crystal's structure and ground state.", "At its size, the gap in r²SCAN+rVV10 is typically 20 to 40% too narrow, by our tests, and can be under half the real one."], "on_the_method": {"known_error": "We have no test on bands as narrow as its electrons' and holes', whose masses depend strongly on the functional, and whose real carriers often hop as small polarons."}}, "run_times": {"this_property": ["r²SCAN+rVV10 single point with band energies, 5 runs (80 atoms, 24 k-points): from 16 s (bands at 22 k-points) to 2.6 min (bands at 320 k-points) on 16 vCPUs (AMD EPYC), summing to 7.7 min.", "BoltzTraP2, band interpolation and Boltzmann transport (80 atoms, 11 bands, 401 irreducible k-points): 4 s on 4 vCPUs (AMD EPYC).", "Together these used 2.1 vCPU-hours."]}}